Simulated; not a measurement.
{"case": "H as an interstitial at the interface of Pd(001) on GaAs(001)", "method": "The results below are calculated by density functional theory, and not measured. Each follows the name of its functional. The learned potential PET-MAD relaxed 177 starting structures. From its lowest, the roomiest holes, forms found in other regions and displacements of the best, r²SCAN in our DFT code (PAW, 500 eV, Gaussian smearing of 0.1 eV) relaxed 31 to 0.02 eV/Å on a shifted 3×3 k-mesh, and gave the listed sites' values on 5×5. The slab has a dipole correction. Its two ends are held, at the distance that PET-MAD's relaxation or else the clean cell gave, unless r²SCAN's stress across it was over 0.3 GPa and so reset that. HSE06, also in our DFT code, ran on the whole cell at r²SCAN's structures. Its value is its difference from r²SCAN on 2×2, added to r²SCAN's. Taking that on 2×2 with another shift instead moves the energies and shifts that are given by up to 0.03 eV. For 4 of HSE06's sites our DFT code warned that a state with a gap or unpaired electrons might lie lower, which wasn't pursued. Band edges are the bulk crystal's in the same functional, placed in the cell by the potential at its atoms. For the lower density, only each region's lowest site, and any undistorted rival of a distorted one, were relaxed again by r²SCAN in a wider cell, with spin where they had it and values on 3×3. The meshes leave a change of under about 0.03 eV between the densities unresolved. A site has spin only where a moment is given. Nothing has spin–orbit coupling.", "check_against_measurements": "Too few measurements were found to check this method on compounds: r²SCAN missed 5 measured shifts of the barrier, all but one by hydrogen at an unknown density, by 0.06 eV (root mean square), against 0.14 eV for guessing no change. At contacts on Si and Ge the same method failed its checks of both segregation energies and shifts. No measurement tested a segregation or partition energy at a contact on a compound, which site is lowest, the barriers themselves, or any value in HSE06 or at the lower density.", "numerical_checks": "In 24 cases at contacts, r²SCAN single points in VASP came within 0.08 eV of our DFT code's for one segregation energy each and any shift, and a finer k-mesh moved those by up to 0.04 eV. A longer search found no lower site for that energy but for a form of Se in Si that only a dense sheet can take. A slab thinner by a fifth moved four dopants' energies at one contact by up to 0.07 eV from the semiconductor's interior and 0.13 eV from the metal's.", "limits": "This is one ordered interface at 0 K, with one dopant atom in each cell. It has no steps, dislocations, vacancies, clusters or second phases, which can dominate a real sample, and nothing tests whether so much of the dopant would dissolve.", "interface": "Calculated figures here are r²SCAN's, unless another method is named. Pd (fcc, space group Fm-3m, with a = 3.91 Å before straining) is laid with its (001) face on GaAs(001), and its [1 0 0] direction along the semiconductor's [1 1 0]. The semiconductor has r²SCAN's own lattice, and the contact is strained to fit it, by +2.5% both along that direction and across it. This orientation was picked because it fits a small cell, and needn't be the one in which a real film grows. The GaAs ends in a plane of 4 Ga. The next plane has 8 Pd, and the one over it 8 Pd. The bonds from the semiconductor to the contact, up to 1.2 times the sum of the covalent radii, are 16 Ga–Pd of 2.49 to 2.51 Å and 2 As–Pd of 2.73 Å. The slab has 30 Å of the semiconductor under 15 Å of the contact. The contact's far face is held on the strained crystal's sites, and is bare. The clean slab is calculated without spin, though r²SCAN would give the contact moments of up to 0.5 μB an atom, which the real metal lacks. Hydrogen closes 6 of the 8 bonds of the semiconductor's far face, and lone pairs fill the rest. The learned potential PET-MAD searched over where each crystal ends and how the two lie, with single atoms of Pd added or removed, and r²SCAN relaxed 3 of its lowest structures. The lowest that stayed abrupt was taken, with chemical potentials in the middle of their range. Short anneals with that potential then found no lower arrangement of the same atoms. The search may have missed a lower structure, and kept only abrupt ones, so any mixing or further reaction of the two crystals is left out. The structure wasn't compared with a measured one.", "definitions": "The segregation energy is that of the cell with H on the lowest site found at the interface, less that with it on the lowest found in one side's interior, both as an interstitial. It is negative where the dopant prefers the interface, which reaches from about 2.9 Å under the boundary to 3.6 Å over it. The boundary is the height at which GaAs, below, meets Pd. The energies in sites count from that lowest site at the interface. Every cell is neutral and has one dopant, so in an interior too the dopants form a sheet. Its carriers can pass to the other side, 1 to 2 nm away, so that reference isn't a bulk crystal's at a set Fermi level. The shift is the doped cell's barrier for electrons less the clean cell's, from the electrostatic potential at the deep atoms of each side, so that it includes any band bending in the first 1 to 2 nm. The barrier for holes changes by as much the other way. A barrier lies between the Fermi level and a band edge of bulk GaAs, and is negative where the Fermi level is in that band. H was also tried in place of Pd, with DFT only where the potential put that near the lowest. Sites that replace different atoms are compared at the chemical potentials that the crystals GaAs and Pd set. It wasn't tried in place of As or Ga, where it may lie lower.", "warnings": ["HSE06 had a coarse k-mesh here, on which other contacts' shifts were up to about 0.1 eV off."], "dopant_density_in_1e14_per_cm2": 1.56, "segregation_energy_eV": {"from the interior of GaAs": {"r2SCAN": -2.17, "HSE06": -2.4}, "from the interior of Pd": {"r2SCAN": -0.18, "HSE06": -0.12}}, "electron_barrier_shift_eV": {"r2SCAN": 0.0, "HSE06": 0.0}, "lowest_site_at_the_interface": {"relaxed_in": "r2SCAN", "place": "the interface", "sort": "as an interstitial", "height_over_the_boundary_A": 0.8, "neighbours": "5 Pd at 1.94 to 2.02 Å"}, "partition_energy_eV": {"inside Pd less inside GaAs": {"r2SCAN": -1.99, "HSE06": -2.28}}, "barriers_eV": {"r2SCAN": {"clean": {"for electrons": 0.55, "for holes": 0.41}, "doped": {"for electrons": 0.55, "for holes": 0.41}}, "HSE06": {"clean": {"for electrons": 0.79, "for holes": 0.56}, "doped": {"for electrons": 0.79, "for holes": 0.56}}}, "at_a_lower_density_in_r2SCAN": {"dopant_density_in_1e14_per_cm2": 0.78, "segregation_energy_eV": {"from the interior of GaAs": -2.04, "from the interior of Pd": -0.19}, "electron_barrier_shift_eV": 0.0, "neighbours_at_the_interface": "5 Pd at 1.90 to 2.03 Å"}, "sites": [{"relaxed_in": "r2SCAN", "place": "the interior of GaAs", "sort": "as an interstitial", "height_over_the_boundary_A": -15.7, "neighbours": "1 As at 1.62 Å and 1 Ga at 1.73 Å", "counts_as_the_interface": false, "energy_eV": {"r2SCAN": 2.17, "HSE06": 2.4}, "raises_the_upper_ends_levels_against_the_lowers_by_eV": {"r2SCAN": 0.94}}, {"relaxed_in": "r2SCAN", "place": "the interface", "sort": "as an interstitial", "height_over_the_boundary_A": 0.8, "neighbours": "5 Pd at 1.94 to 2.02 Å", "counts_as_the_interface": true, "energy_eV": {"r2SCAN": 0.0, "HSE06": 0.0}, "electron_barrier_shift_eV": {"r2SCAN": 0.0, "HSE06": 0.0}}, {"relaxed_in": "r2SCAN", "place": "the interface", "sort": "as an interstitial", "height_over_the_boundary_A": 0.9, "neighbours": "5 Pd at 1.82 to 2.17 Å", "counts_as_the_interface": true, "energy_eV": {"r2SCAN": 0.01, "HSE06": 0.03}, "electron_barrier_shift_eV": {"r2SCAN": 0.01, "HSE06": 0.03}}, {"relaxed_in": "r2SCAN", "place": "the interface", "sort": "as an interstitial", "height_over_the_boundary_A": 1.7, "neighbours": "4 Pd at 1.75 to 1.85 Å", "counts_as_the_interface": true, "energy_eV": {"r2SCAN": 0.11}, "electron_barrier_shift_eV": {"r2SCAN": 0.02}}, {"relaxed_in": "r2SCAN", "place": "the interface", "sort": "as an interstitial", "height_over_the_boundary_A": 2.4, "neighbours": "6 Pd at 1.89 to 2.20 Å", "counts_as_the_interface": true, "energy_eV": {"r2SCAN": 0.09}, "electron_barrier_shift_eV": {"r2SCAN": 0.02}}, {"relaxed_in": "r2SCAN", "place": "the interior of Pd", "sort": "as an interstitial", "height_over_the_boundary_A": 9.2, "neighbours": "4 Pd at 1.77 to 1.78 Å", "counts_as_the_interface": false, "energy_eV": {"r2SCAN": 0.18, "HSE06": 0.12}}, {"relaxed_in": "r2SCAN", "place": "the interior of Pd", "sort": "as an interstitial", "height_over_the_boundary_A": 10.2, "neighbours": "6 Pd at 1.88 to 2.19 Å", "counts_as_the_interface": false, "energy_eV": {"r2SCAN": 0.2}}], "change_in_an_electrons_potential_energy": {"about": "In r²SCAN, with the dopant on that lowest site: the median over the other atoms in slices of 4 Å, against the deep atoms of GaAs.", "height_over_the_boundary_A": [-30, -26, -22, -18, -14, -10, -6, -2, 2, 6, 9, 14], "eV": [0.0, 0.0, 0.0, 0.0, 0.0, 0.0, 0.0, 0.0, 0.0, 0.01, 0.0, 0.0]}, "structures": {"about": "Cartesian positions in Å, both relaxed in r²SCAN. The doped one has the lowest site at the interface, and began from PET-MAD's relaxed structure. Atoms count from 1.", "cell": [[8.0141, 0.0, 0.0], [0.0, 8.0141, 0.0], [0.0, 0.0, 60.3954]], "boundary_z": 38.11, "held_atoms": [1, 2, 8, 9, 15, 16, 22, 23, 29, 30, 31, 32, 33, 34, 123, 124, 129, 130, 135, 136, 141, 142, 147, 148, 153, 154, 159, 160, 165, 166], "clean": ["As 1.993 0.056 7.398", "Ga 4.170 4.029 9.005", "As 3.997 6.028 10.418", "Ga 6.000 1.987 11.835", "As 6.000 4.011 13.237", "Ga 8.012 0.005 14.670", "As 8.003 2.008 16.088", "As 1.992 3.876 7.787", "Ga 3.823 0.022 9.005", "As 3.997 2.021 10.418", "Ga 6.000 6.035 11.837", "As 6.000 0.005 13.268", "Ga 7.995 4.012 14.670", "As 8.003 6.015 16.088", "As 6.001 7.883 7.787", "Ga 7.829 4.029 9.005", "As 8.004 6.028 10.418", "Ga 1.993 2.028 11.837", "As 1.993 4.012 13.269", "Ga 3.988 0.005 14.670", "As 3.997 2.009 16.088", "As 6.000 4.062 7.398", "Ga 0.164 0.022 9.005", "As 8.004 2.021 10.418", "Ga 1.993 5.994 11.836", "As 1.993 0.004 13.238", "Ga 4.006 4.012 14.670", "As 3.997 6.016 16.088", "H 1.991 6.561 7.277", "H 1.995 4.652 6.500", "H 1.991 2.508 7.155", "H 6.002 6.514 7.157", "H 6.001 0.644 6.500", "H 6.000 2.554 7.277", "Ga 1.993 6.013 17.504", "As 1.993 0.005 18.920", "Ga 3.997 4.012 20.340", "As 3.995 6.015 21.758", "Ga 6.001 2.008 23.172", "As 6.001 4.011 24.589", "Ga 8.000 0.004 26.012", "As 7.997 2.008 27.430", "Ga 1.994 6.014 28.832", "As 1.994 0.004 30.244", "Ga 3.975 4.011 31.685", "Ga 1.993 2.011 17.505", "As 1.993 4.012 18.924", "Ga 3.995 0.005 20.340", "As 3.995 2.008 21.758", "Ga 6.001 6.015 23.173", "As 6.001 0.004 24.589", "Ga 7.999 4.011 26.012", "As 7.997 6.015 27.430", "Ga 1.994 2.008 28.832", "As 1.994 4.011 30.244", "Ga 3.975 0.004 31.685", "Ga 6.000 6.018 17.506", "As 6.000 0.005 18.926", "Ga 8.004 4.012 20.340", "As 8.006 6.015 21.758", "Ga 1.994 2.008 23.179", "As 1.994 4.011 24.599", "Ga 4.002 0.004 26.012", "As 4.005 2.008 27.430", "Ga 6.001 6.015 28.863", "As 6.001 0.004 30.288", "Ga 0.013 4.011 31.685", "Ga 6.000 2.006 17.506", "As 6.000 4.012 18.922", "Ga 8.006 0.005 20.340", "As 8.006 2.008 21.758", "Ga 1.994 6.015 23.179", "As 1.994 0.004 24.598", "Ga 4.002 4.011 26.012", "As 4.005 6.015 27.430", "Ga 6.001 2.008 28.863", "As 6.001 4.011 30.288", "Ga 0.013 0.004 31.685", "As 3.958 6.014 33.103", "Ga 6.001 2.007 34.446", "As 6.001 4.011 35.834", "Ga 7.901 0.003 37.393", "Pd 1.994 4.010 38.749", "Pd 0.041 4.011 40.828", "Pd 6.001 4.011 42.706", "Pd 7.985 2.007 38.900", "Pd 6.001 2.007 40.862", "Pd 3.982 2.007 42.709", "As 3.958 2.007 33.103", "Ga 6.001 6.014 34.446", "As 6.001 0.004 35.834", "Ga 7.901 4.011 37.393", "Pd 1.994 0.004 38.749", "Pd 0.041 0.004 40.828", "Pd 6.001 0.004 42.706", "Pd 7.985 6.014 38.901", "Pd 6.001 6.014 40.862", "Pd 3.982 6.014 42.709", "As 0.030 6.014 33.103", "Ga 1.994 2.007 34.602", "As 1.994 4.011 36.028", "Ga 4.101 0.003 37.393", "Pd 6.001 4.011 38.994", "Pd 3.948 4.011 40.828", "Pd 1.994 4.011 42.726", "Pd 4.018 2.007 38.900", "Pd 1.994 2.007 40.792", "Pd 0.006 2.007 42.709", "As 0.030 2.007 33.103", "Ga 1.994 6.014 34.602", "As 1.994 0.004 36.028", "Ga 4.101 4.011 37.393", "Pd 6.001 0.004 38.994", "Pd 3.948 0.004 40.828", "Pd 1.994 0.004 42.726", "Pd 4.018 6.014 38.901", "Pd 1.994 6.014 40.792", "Pd 0.006 6.014 42.709", "Pd 8.005 4.010 44.576", "Pd 6.001 4.010 46.434", "Pd 4.000 4.010 48.311", "Pd 1.995 4.010 50.174", "Pd 8.005 4.010 52.024", "Pd 6.000 4.010 53.895", "Pd 6.001 2.007 44.566", "Pd 4.003 2.007 46.442", "Pd 1.994 2.007 48.308", "Pd 8.005 2.006 50.171", "Pd 6.001 2.006 52.024", "Pd 3.997 2.006 53.895", "Pd 8.005 0.003 44.576", "Pd 6.001 0.003 46.434", "Pd 4.000 0.003 48.311", "Pd 1.995 0.003 50.174", "Pd 8.005 0.003 52.024", "Pd 6.000 0.003 53.895", "Pd 6.001 6.014 44.566", "Pd 4.003 6.014 46.442", "Pd 1.994 6.014 48.308", "Pd 8.005 6.014 50.171", "Pd 6.001 6.013 52.024", "Pd 3.997 6.013 53.895", "Pd 3.998 4.010 44.576", "Pd 1.994 4.010 46.443", "Pd 8.003 4.010 48.311", "Pd 6.002 4.010 50.176", "Pd 3.998 4.010 52.024", "Pd 1.993 4.010 53.895", "Pd 1.994 2.007 44.590", "Pd 8.000 2.007 46.442", "Pd 6.002 2.007 48.309", "Pd 3.998 2.006 50.171", "Pd 1.994 2.006 52.024", "Pd 8.004 2.006 53.895", "Pd 3.998 0.003 44.576", "Pd 1.994 0.003 46.443", "Pd 8.003 0.003 48.311", "Pd 6.002 0.003 50.176", "Pd 3.998 0.003 52.024", "Pd 1.993 0.003 53.895", "Pd 1.994 6.014 44.590", "Pd 8.000 6.014 46.442", "Pd 6.002 6.014 48.309", "Pd 3.998 6.014 50.171", "Pd 1.994 6.013 52.024", "Pd 8.004 6.013 53.895"], "doped": ["As 1.993 0.056 7.345", "Ga 4.170 4.029 8.951", "As 3.997 6.028 10.364", "Ga 6.001 1.987 11.782", "As 6.001 4.011 13.185", "Ga 8.013 0.006 14.618", "As 8.004 2.009 16.036", "As 1.992 3.876 7.733", "Ga 3.823 0.022 8.951", "As 3.997 2.021 10.364", "Ga 6.000 6.035 11.784", "As 6.001 0.005 13.216", "Ga 7.995 4.013 14.618", "As 8.004 6.016 16.036", "As 6.001 7.883 7.733", "Ga 7.829 4.029 8.951", "As 8.004 6.027 10.365", "Ga 1.994 2.028 11.784", "As 1.994 4.012 13.216", "Ga 3.988 0.006 14.618", "As 3.998 2.009 16.036", "As 6.000 4.062 7.344", "Ga 0.164 0.022 8.952", "As 8.004 2.021 10.365", "Ga 1.993 5.994 11.782", "As 1.994 0.004 13.185", "Ga 4.006 4.013 14.618", "As 3.998 6.016 16.036", "H 1.991 6.561 7.224", "H 1.995 4.652 6.446", "H 1.991 2.508 7.101", "H 6.002 6.514 7.103", "H 6.001 0.644 6.446", "H 6.000 2.554 7.224", "Ga 1.994 6.014 17.453", "As 1.994 0.006 18.869", "Ga 3.998 4.013 20.290", "As 3.997 6.016 21.708", "Ga 6.002 2.008 23.123", "As 6.002 4.012 24.539", "Ga 8.001 0.005 25.962", "As 7.998 2.008 27.380", "Ga 1.995 6.015 28.784", "As 1.996 0.006 30.194", "Ga 3.976 4.009 31.636", "Ga 1.994 2.012 17.453", "As 1.994 4.013 18.873", "Ga 3.996 0.006 20.290", "As 3.997 2.009 21.708", "Ga 6.002 6.016 23.123", "As 6.002 0.005 24.540", "Ga 8.001 4.012 25.962", "As 7.998 6.015 27.381", "Ga 1.996 2.008 28.781", "As 1.995 4.010 30.194", "Ga 3.976 0.005 31.636", "Ga 6.001 6.019 17.455", "As 6.001 0.006 18.875", "Ga 8.005 4.013 20.290", "As 8.007 6.016 21.708", "Ga 1.995 2.009 23.130", "As 1.995 4.012 24.549", "Ga 4.004 0.005 25.962", "As 4.007 2.008 27.380", "Ga 6.003 6.015 28.815", "As 6.003 0.005 30.239", "Ga 0.015 4.009 31.636", "Ga 6.001 2.007 17.454", "As 6.001 4.012 18.871", "Ga 8.007 0.006 20.290", "As 8.007 2.009 21.708", "Ga 1.995 6.015 23.129", "As 1.995 0.005 24.549", "Ga 4.004 4.012 25.962", "As 4.007 6.015 27.381", "Ga 6.003 2.008 28.814", "As 6.003 4.011 30.239", "Ga 0.015 0.005 31.636", "As 3.958 6.014 33.051", "Ga 6.003 2.005 34.403", "As 6.004 4.016 35.783", "Ga 7.906 -0.044 37.350", "Pd 1.997 3.993 38.716", "Pd 0.057 4.006 40.813", "Pd 6.004 4.007 42.693", "Pd 7.977 2.004 38.843", "Pd 6.005 2.001 40.863", "Pd 3.981 2.002 42.703", "As 3.962 2.007 33.057", "Ga 6.003 6.013 34.387", "As 6.004 -0.005 35.784", "Ga 7.905 4.049 37.350", "Pd 1.997 0.014 38.715", "Pd 0.057 0.000 40.812", "Pd 6.004 -0.002 42.694", "Pd 7.992 6.010 38.888", "Pd 6.004 6.011 40.843", "Pd 3.986 6.010 42.697", "As 0.034 6.014 33.051", "Ga 1.996 2.006 34.554", "As 1.997 4.008 35.982", "Ga 4.102 -0.044 37.349", "Pd 6.004 4.018 38.971", "Pd 3.937 4.007 40.814", "Pd 1.997 4.001 42.713", "Pd 4.033 2.004 38.844", "Pd 1.997 2.002 40.755", "Pd 0.013 2.002 42.703", "As 0.030 2.007 33.058", "Ga 1.996 6.013 34.553", "As 1.996 0.003 35.982", "Ga 4.103 4.049 37.349", "Pd 6.004 -0.009 38.967", "Pd 3.938 -0.001 40.813", "Pd 1.997 0.004 42.713", "Pd 4.016 6.010 38.887", "Pd 1.997 6.010 40.771", "Pd 0.008 6.010 42.697", "Pd 8.009 4.007 44.566", "Pd 6.003 4.007 46.425", "Pd 4.002 4.009 48.305", "Pd 1.995 4.008 50.170", "Pd 8.005 4.010 52.024", "Pd 6.000 4.010 53.895", "Pd 6.004 2.003 44.554", "Pd 4.005 2.003 46.435", "Pd 1.996 2.004 48.301", "Pd 8.006 2.005 50.168", "Pd 6.001 2.006 52.024", "Pd 3.997 2.006 53.895", "Pd 8.009 -0.001 44.567", "Pd 6.003 0.000 46.425", "Pd 4.002 0.000 48.305", "Pd 1.995 0.003 50.170", "Pd 8.005 0.003 52.024", "Pd 6.000 0.003 53.895", "Pd 6.004 6.010 44.555", "Pd 4.004 6.010 46.433", "Pd 1.996 6.011 48.305", "Pd 8.005 6.012 50.169", "Pd 6.001 6.013 52.024", "Pd 3.997 6.013 53.895", "Pd 3.998 4.007 44.566", "Pd 1.996 4.009 46.437", "Pd 8.003 4.009 48.305", "Pd 6.002 4.009 50.173", "Pd 3.998 4.010 52.024", "Pd 1.993 4.010 53.895", "Pd 1.996 2.003 44.586", "Pd 8.001 2.003 46.435", "Pd 6.003 2.004 48.303", "Pd 3.998 2.005 50.168", "Pd 1.994 2.006 52.024", "Pd 8.004 2.006 53.895", "Pd 3.998 -0.001 44.567", "Pd 1.996 -0.002 46.437", "Pd 8.003 0.000 48.305", "Pd 6.002 0.002 50.173", "Pd 3.998 0.003 52.024", "Pd 1.993 0.003 53.895", "Pd 1.997 6.010 44.577", "Pd 8.003 6.010 46.433", "Pd 6.003 6.011 48.302", "Pd 3.999 6.012 50.169", "Pd 1.994 6.013 52.024", "Pd 8.004 6.013 53.895", "H 6.006 1.999 38.924"]}, "run_times": ["r²SCAN relaxation in our DFT code, 36 runs (166 to 167 atoms): 410 to 1,963 s each on 16 vCPUs (AMD EPYC).", "search of the dopant's sites with the learned potential PET-MAD (166 atoms): 566 s on 16 vCPUs (AMD EPYC).", "r²SCAN relaxation in our DFT code, 8 runs (167 to 333 atoms): 673 to 1,961 s each on 32 vCPUs (AMD EPYC).", "r²SCAN single point in our DFT code, 9 runs (166 to 167 atoms): 274 to 986 s each on 32 vCPUs (AMD EPYC).", "HSE06 single point in our DFT code, 10 runs (166 to 167 atoms): 499 to 667 s each on 32 vCPUs (AMD EPYC).", "r²SCAN single point in our DFT code, 10 runs (166 to 167 atoms): 162 to 219 s each on 16 vCPUs (AMD EPYC).", "run in our DFT code that needed a larger machine, 4 runs (332 to 333 atoms): 347 to 958 s each on 32 vCPUs (AMD EPYC).", "run in our DFT code that needed a larger machine (332 atoms): 248 s on 60 vCPUs (AMD EPYC).", "r²SCAN single point in our DFT code, 4 runs (332 to 333 atoms): 554 to 1,061 s each on 60 vCPUs (AMD EPYC, Intel Xeon).", "r²SCAN band edges of a bulk crystal in our DFT code, 2 runs (2 atoms): 5 to 7 s each on 16 vCPUs (AMD EPYC).", "HSE06 band edges of a bulk crystal in our DFT code (2 atoms): 8 s on 16 vCPUs (AMD EPYC)."]}